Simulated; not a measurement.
{"formula": "Cu3RhF9", "space_group": "Cc", "property": "refractive index and optical absorption", "method": {"name": "r²SCAN by independent particles, moved to HSE06's gap, without excitons, local fields, phonons or spin–orbit coupling", "program": "dft", "known_error": "We have no test on magnets, and in our tests on 54 other crystals with direct gaps over 1.2 eV, it missed the refractive index measured below the gap by 3% on average."}, "notes": ["The onsets share the error of HSE06's gap. In our tests on 44 magnetic insulators of 3d metals, HSE06 missed the measured gap, mostly an edge of absorption, by 0.7 eV on average, and was usually too wide.", "Coordinates of k are in the reciprocal axes of the conventional cell.", "The remaining notes are on the crystal's structure and ground state.", "r²SCAN can choose the wrong magnetic order, or give one to a crystal that really has none."], "caution": "Some of these results are doubtful; see the notes after them.", "values": {"refractive_index_at_long_wavelengths": 1.71, "electronic_permittivity": 2.92, "refractive_index_at_589_nm": 1.76, "refractive_index_at_589_nm_by_polarisation": {"along b": 1.69, "at 21° from a": 1.77, "at 59° from c": 1.82}, "birefringence_at_long_wavelengths": 0.106, "birefringence_at_589_nm": 0.13, "abbe_number": 18, "onset_of_direct_absorption_at_1_per_μm_eV": 3.5, "onset_above_band_gap_eV": 0.03, "onset_of_direct_absorption_at_10_per_μm_eV": 3.89, "direct_absorption_at_589_nm_per_μm": 0, "efficiency_of_an_ideal_solar_cell_0.5_μm_thick_by_direct_absorption_percent": 0.7}, "structure": {"cell": {"a": 16.39, "b": 4.715, "c": 10.679, "beta": 127.7}, "sites": [["Cu", "4a", 0, 0.0124, 0], ["Cu", "4a", 0.1235, 0.3026, 0.3952], ["Cu", "4a", 0.3642, 0.2071, 0.1093], ["Rh", "4a", 0.2475, 0.3033, 0.2603], ["F", "4a", 0.0662, 0.0251, 0.9117], ["F", "4a", 0.124, 0.1125, 0.2197], ["F", "4a", 0.1478, 0.4306, 0.5863], ["F", "4a", 0.2298, 0.5244, 0.4076], ["F", "4a", 0.2626, 0.063, 0.1239], ["F", "4a", 0.3402, -0.0379, 0.9274], ["F", "4a", 0.3663, 0.5015, 0.2961], ["F", "4a", 0.44, 0.5243, 0.5956], ["F", "4a", 0.4776, -0.0096, 0.2677]], "relaxed_in": "r²SCAN", "starting_structure": "a calculated one from the Alexandria database"}, "ground_state": {"method": "r²SCAN", "program": "dft", "energy_above_hull_meV_per_atom": 118, "magnetic_order": "antiferromagnetic"}, "notes_on_the_results": {"notes": ["Every transition is moved up by 2.90 eV, which makes the least direct gap 3.50 eV, as in HSE06. The band gap in HSE06 is 3.48 eV, and without phonons nothing is absorbed between the two.", "The transition across r²SCAN's least direct gap, at the zone-boundary point k = (0.5, 0.5, −0.5), is forbidden or nearly so: its Kane energy 2|p|²/m is under 0.01 eV. No transition at that point up to 3.0 eV higher has a mean Kane energy of 1 eV.", "Up to 11 eV, the mean ε₂, smoothed by 0.1 eV, has peaks of 2.1 at 4.1 eV, 2.2 at 5.6 eV, 1.4 at 6.5 eV and 2.5 at 9.8 eV.", "The shift exceeds the gap that it corrects, so the strength of the absorption near the edge is uncertain. Where that absorption is strong, the index is uncertain too, even at long wavelengths. In a magnet one shift for all transitions is crude, and those within an ion's own shell, which colour many such crystals, are missing.", "The remaining notes are on the crystal's structure and ground state.", "The crystal's relaxation moved far from the starting structure.", "Without a U, the gap in r²SCAN of a compound with moments on an open d shell can be several times too narrow."]}, "run_times": {"this_property": ["HSE06 single point with band energies (26 atoms, 24 k-points, bands at 3 k-points, spin-polarised): 2.6 min on 16 vCPUs (Intel Xeon).", "r²SCAN single point with independent-particle optics (26 atoms, 144 k-points, 220 bands, k·p interpolation between the k-points, spin-polarised): 4.4 min on 16 vCPUs (Intel Xeon).", "r²SCAN single point with independent-particle optics (26 atoms, 144 k-points, 1 k-point for the optics, 43 empty bands, spin-polarised): 2.7 min on 16 vCPUs (AMD EPYC).", "Together these used 2.6 vCPU-hours."]}}